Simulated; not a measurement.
{"formula": "CuAsS", "space_group": "Pnma", "property": "lattice thermal conductivity", "of": {"temperature_K": 600}, "method": {"name": "the phonons' Boltzmann equation with three-phonon, four-phonon and isotope scattering but none by electrons, and wave-like tunnelling between branches, on forces from r²SCAN", "program": "The DFT code, phono3py 4.13 and FourPhonon 1.3, with our own scripts for the force constants", "known_error": "In our test of r²SCAN near 300 K on 7 crystals with such strongly damped phonons, it was typically a factor of 1.4 from the measured value, and mostly too low. None of those was a metal or a magnet, or held hydrogen."}, "notes": ["The conductivity is a mean over directions, for the perfect lattice as it is at 0 K, whether or not that survives to this temperature.", "The force constants were fitted to the forces in 118 randomly displaced supercells, without the long-range forces of Born charges, which need a gap.", "In r²SCAN the crystal has no gap, or one of under 0.1 eV. Heat that electrons carry, which is most of a good metal's, is left out, and so is their scattering of phonons. In our test, InAs, InSb and black phosphorus, whose calculated gaps are under 0.1 eV, came within 13% of their measured conductivities. Cu, TiC and θ-TaN came within 15% of the lattice's part in published calculations that have that scattering, but W was 4 times as high. Al was about 2 to 3.5 times as high as published even without it. TiN, HfN, TaC and NbC, which were checked for their high values, were 4 to 9 times as high as published lattice parts.", "The strongest bonds set the cubic forces' share, which says little of a loosely held atom.", "The carriers' medians are weighted by the heat that each mode carries, and that of the free path needn't be the product of the other two. These medians follow whichever modes still carry the heat, so more scattering can raise them.", "Branches are counted from the lowest at each wavevector.", "The phonons' mesh has 675 wavevectors, and a listed mode's share of the heat is that of all its equivalent wavevectors together. The modes nearest Γ also stand for the longer waves that the mesh misses, so their shares, and those of the lowest frequencies, depend on the mesh. The four-phonon rates are sampled at random, so the lifetime and share of a mode that is scattered mostly that way can be far off.", "Tunnelling between branches is in the conductivity, and is left out of the shares of the heat and of the medians. Tunnelling isn't calculated again for any figure in grains, with one isotope or without four-phonon scattering.", "The grains' walls are taken to scatter every phonon.", "The heat capacity and the diffusivity too are the vibrations' alone.", "The supercells' electrons are smeared by 0.2 eV, which weakens any anomaly that comes from the Fermi surface.", "Wavevectors q are in the reciprocal axes of the conventional cell.", "The remaining notes are on the crystal's structure and ground state.", "r²SCAN puts Cu's and Ag's filled d levels too high, so such a compound's gap is typically 0.6 to 1.1 eV too narrow, and can close."], "caution": "Some of these results are doubtful; see the notes after them.", "structure": {"cell": {"a": 11.34, "b": 3.77, "c": 5.41}, "sites": [["Cu", "4c", 0.1741, 0.25, 0.0672], ["As", "4c", 0.0134, 0.25, 0.3487], ["S", "4c", 0.3318, 0.25, 0.3273]], "relaxed_in": "r²SCAN", "starting_structure": "a measured one from the Crystallography Open Database"}, "values": {"conductivity_W_per_m_K": 3.8, "conductivity_by_axis_W_per_m_K": {"a": 3.5, "b": 4.3, "c": 3.6}, "isotopically_pure_conductivity_W_per_m_K": 3.8, "conductivity_in_100_nm_grains_W_per_m_K": 2.3, "lattice_thermal_diffusivity_mm2_per_s": 1.8, "isochoric_heat_capacity_MJ_per_m3_K": 2.1, "heat_carriers": {"median_free_path_nm": 70, "median_speed_km_per_s": 2.4, "median_lifetime_ps": 22, "percent_of_heat_capacity_that_carries_half_the_heat": 0.48}, "frequency_below_which_heat_is_carried_cm-1": {"50%": 38, "90%": 86}, "percent_of_heat_by_frequency_cm-1": {"0 to 20": 11, "20 to 40": 43, "40 to 60": 24, "60 to 80": 11, "80 to 100": 5, "100 to 120": 3, "over 120": 4}, "percent_of_heat_by_branch": {"1": 29, "2": 27, "3": 20, "4": 7, "5": 2, "6": 2, "7 to 36": 12}, "modes_that_carry_the_most_heat": [{"branch": 3, "at": "q = (0, 1/15, 0)", "equivalent_wavevectors": 2, "frequency_cm-1": 29, "speed_km_per_s": 4.8, "lifetime_ps": 60, "percent_of_heat": 3.4}, {"branch": 3, "at": "q = (1/5, 0, 0)", "equivalent_wavevectors": 2, "frequency_cm-1": 32, "speed_km_per_s": 5.2, "lifetime_ps": 46, "percent_of_heat": 3.1}, {"branch": 3, "at": "q = (0, 0, 1/9)", "equivalent_wavevectors": 2, "frequency_cm-1": 32, "speed_km_per_s": 4.5, "lifetime_ps": 46, "percent_of_heat": 2.9}, {"branch": 2, "at": "q = (1/5, 0, 1/9)", "equivalent_wavevectors": 4, "frequency_cm-1": 23, "speed_km_per_s": 2.5, "lifetime_ps": 92, "percent_of_heat": 2.6}, {"branch": 3, "at": "q = (1/5, 1/15, 0)", "equivalent_wavevectors": 4, "frequency_cm-1": 38, "speed_km_per_s": 4.4, "lifetime_ps": 29, "percent_of_heat": 2.5}, {"branch": 1, "at": "q = (1/5, 1/15, 1/9)", "equivalent_wavevectors": 8, "frequency_cm-1": 22, "speed_km_per_s": 2.1, "lifetime_ps": 64, "percent_of_heat": 2.5}, {"branch": 2, "at": "q = (0, 1/15, 0)", "equivalent_wavevectors": 2, "frequency_cm-1": 18, "speed_km_per_s": 2.9, "lifetime_ps": 110, "percent_of_heat": 2.4}, {"branch": 2, "at": "q = (1/5, 1/15, 1/9)", "equivalent_wavevectors": 8, "frequency_cm-1": 32, "speed_km_per_s": 2.9, "lifetime_ps": 33, "percent_of_heat": 2.3}], "heat_capacity_weighted_anharmonic_linewidth_percent_of_frequency": 5.2, "cubic_forces_at_classical_thermal_displacements_percent_of_harmonic": 30, "four_phonon_percent_of_heat_carrying_phonons_scattering": 20, "tunnelling_percent_of_conductivity": 5}, "ground_state": {"method": "r²SCAN", "program": "dft", "energy_above_hull_meV_per_atom": 0, "magnetic_order": "none"}, "notes_on_the_results": {"notes": ["The conductivity would be 26% higher without four-phonon scattering, and unchanged in the relaxation-time approximation.", "Our own correction for the longest sound waves, which phono3py's mesh samples poorly, gives 15% of the conductivity.", "At 600 K its phonons are strongly damped. Heat then also shifts their frequencies, which is left out, and can change the value by a third or more.", "A separate calculation of its harmonic spectrum, by frozen waves, found no imaginary mode at its own wavevectors."]}, "run_times": {"this_property": ["Drawing of randomly displaced supercells: 2 s on 4 vCPUs (AMD EPYC).", "r²SCAN single point, 122 runs: from 15 s (36 atoms, 24 k-points) to 88 s (60 atoms, 36 k-points) on 16 vCPUs, summing to 68 min.", "phono3py and FourPhonon, phonon Boltzmann transport with three-phonon scattering and randomly sampled four-phonon processes, after a fit of force constants to given forces (12 atoms, 675 three-phonon q-points): 3.6 min on 16 vCPUs (AMD EPYC).", "Together these used 19 vCPU-hours."]}}